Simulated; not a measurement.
{"formula": "FeV(PO4)2F2", "space_group": "P-1", "property": "electronic permittivity and Born charges", "method": {"name": "HSE06 perturbation theory, with the ions held, on the structure from r²SCAN+U (U = 2.5 eV on Fe and 1 eV on V), in its magnetic order", "program": "dft", "known_error": "In our tests of HSE06 on 15 magnetic insulators, beside four in which it gave no value or didn't finish, the electronic permittivity was typically 6% from the measured one, and no crystal's mean error was much over 10%, except in two compounds of Eu, whose values were 20 and 51% too high."}, "notes": ["The indices and the reflectance, at normal incidence, hold well below the gap and above the vibrations, and the polarisability is by Clausius and Mossotti's relation. A single permittivity is a mean over directions, and the single index and the reflectance follow from the mean electronic permittivity. The principal indices are listed lowest first, and the birefringence is their spread.", "Tensors have x along a and y in the plane of a and b, and a Born tensor is that of the atom at its site's listed position, with a row for each direction of the field. An element's sites are numbered in the structure's order.", "The structure's stability wasn't tested in HSE06.", "The remaining notes are on the crystal's structure and ground state.", "In our tests on oxides, the gap in r²SCAN with a U missed measured ones by 0.5 eV on average, and was about as often too wide as too narrow.", "r²SCAN+U can choose the wrong magnetic order, or give one to a crystal that really has none."], "structure": {"cell": {"a": 4.977, "b": 5.143, "c": 7.241, "alpha": 69.37, "beta": 70.36, "gamma": 87.84}, "sites": [["Fe", "1a", 0, 0, 0], ["V", "1h", 0.5, 0.5, 0.5], ["P", "2i", 0.1336, 0.3692, 0.2484], ["O", "2i", 0.1387, 0.1248, 0.1794], ["O", "2i", 0.1633, 0.6486, 0.5766], ["O", "2i", 0.1843, 0.6525, 0.0759], ["O", "2i", 0.3612, 0.3373, 0.3566], ["F", "2i", 0.3587, 0.1873, 0.7445]], "relaxed_in": "r²SCAN+U (U = 2.5 eV on Fe and 1 eV on V)", "starting_structure": "a calculated one from the Alexandria database"}, "values": {"electronic_permittivity": 4.1, "refractive_index": 2.03, "principal_refractive_indices": [1.818, 2.043, 2.197], "birefringence": 0.379, "reflectance_below_the_gap": 0.115, "electronic_polarisability_Å3_per_formula_unit": 19.7, "electronic_permittivity_tensor": [[4.78, 0.08, 0.15], [0.08, 3.67, 0.45], [0.15, 0.45, 3.86]], "born_charges_e": [{"site": "Fe", "mean": 4.23, "tensor": [[3.11, 0.04, 0.07], [1.0, 4.78, 0.5], [0.9, -0.74, 4.8]]}, {"site": "V", "mean": 6.54, "tensor": [[8.7, 1.12, 0.7], [-0.33, 5.21, -0.02], [-0.69, 1.59, 5.7]]}, {"site": "P", "mean": 5.22, "tensor": [[6.51, -0.12, -0.04], [0.31, 4.62, 0.86], [0.49, 0.84, 4.55]]}, {"site": "O1", "mean": -2.22, "tensor": [[-1.67, -0.56, -0.41], [-0.84, -3.11, -1.09], [-0.64, -1.18, -1.89]]}, {"site": "O2", "mean": -2.46, "tensor": [[-4.16, 1.55, 1.46], [1.06, -1.53, -0.58], [1.37, -0.9, -1.69]]}, {"site": "O3", "mean": -2.0, "tensor": [[-1.66, 0.54, -0.18], [0.4, -2.26, 0.47], [-0.48, 1.01, -2.09]]}, {"site": "O4", "mean": -2.53, "tensor": [[-4.07, -1.63, -1.78], [-0.97, -1.69, -0.74], [-1.41, -1.01, -1.82]]}, {"site": "F", "mean": -1.39, "tensor": [[-0.85, -0.35, 0.56], [-0.29, -1.02, 0.85], [0.56, 0.81, -2.31]]}]}, "ground_state": {"method": "r²SCAN+U", "program": "dft", "energy_above_hull_meV_per_atom": 41, "magnetic_order": "antiferromagnetic"}, "run_times": {"this_property": ["HSE06 single point (28 atoms, 3×3×3 k-mesh, spin-polarised): 2.2 min on 16 vCPUs (Intel Xeon).", "HSE06 DFPT permittivity and Born charges with their ground state (28 atoms, 3×3×3 k-mesh, further k-points of its own for the field's response, spin-polarised): 28 min on 32 vCPUs (Intel Xeon).", "Together these used 16 vCPU-hours."]}}